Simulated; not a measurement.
{"material": "amorphous SiO₂/largely crystalline HfO₂ with an oxide layer of 50% Pa and 50% Ta, at 3.6×10¹⁴ cations/cm²", "family": "thinner and thicker dipole layers between amorphous silica and largely crystalline hafnia", "design": {"dopant": "Ta", "codopant": "Pa", "share": 50, "cations": 4}, "added_cations_1e14_per_cm2": {"Pa": 1.81, "Ta": 1.81}, "method": "Learned potentials made this structure. NEP89 quenched the two films, and PET-MAD relaxed them, and then, with every mass set to 25 u, melted the middle of the stack at 5000 K, held it at 3200 K for 4.5 ps, cooled it to 1400 K in 9 ps and then to 100 K, and relaxed it. r²SCAN at 500 eV (PAW, Γ point, dipole correction) then relaxed it for up to 12 steps, towards 0.12 eV/Å. Atoms tagged 0 stayed where the potentials put them, and those tagged 2 moved as one body. The undoped stacks' and crystalline oxides' values were calculated beforehand in the DFT code, with the same PAW files. A threshold shift is the vacuum step of a blank, which is the same stack with a layer of HfO₂, less this stack's. The blank's layer has as many cations as this one. What HSE06 adds to the blank is taken from a blank with eight. No cell was tested for whether bonds still join the silica to the hafnia.", "check_against_measurements": "At this dose the method failed its check. With La, Al and Y, mean shifts from the blank were 0.165 V off, where predicting no shift gives 0.166, though the three came out in the measured order. From the stack with no layer, which wasn't the check's zero, they were 0.05 V off. The measured values were interpolated or scaled from other doses, and the other elements and quantities are unchecked at this one. No measured shift was compared for Pa. Measured with Ta alone, in other stacks: about +0.1 V from a cap of unknown dose (Sato et al., VLSI Symposium 2008).", "limits": "There is no silicon channel, gate metal or fixed charge, and the layer was put at the interface by hand. The potentials have no explicit long-range electrostatics. PET-MAD's energies favour large dipoles more than r²SCAN's do, so it probably exaggerates differences between layers. The slab's free faces can set its gap. The melt's height is fixed by an assumed volume for each oxide, which the added thickness mostly repeats.", "note": "This is one small glass. Its step scatters from glass to glass by 0.6 to 1.2 V, depending on the layer, so only the mean of many is a prediction. A state's shares are as the DFT code divides it among the atoms, and another division would give other shares.", "zero_of_the_shifts": "The blank only adds HfO₂ to HfO₂, which should shift nothing, yet its vacuum step lies 0.21 ± 0.05 V from that of the stack with no layer, for an unknown cause. So the zero of these shifts is unsure by about that much, and those from the blank were mostly more negative than the measured ones.", "threshold_shift_of_all_cells_V": {"mean": -0.216, "standard_error": 0.064, "cells": 125, "mean_from_the_stack_with_no_layer": -0.003}, "r2SCAN": {"vacuum_step_hafnia_less_silica_eV": -1.063, "slab_gap_eV": 3.036, "highest_filled_state_shares": {"O": 0.96, "Si": 0.0, "Hf": 0.04, "Pa": 0.0, "Ta": 0.0}, "lowest_empty_state_shares": {"O": 0.11, "Si": 0.0, "Hf": 0.02, "Pa": 0.86, "Ta": 0.0}, "threshold_shift_V": -0.83, "largest_force_left_eV_per_angstrom": 0.278, "dopants": {"Pa": {"effective_coordination_number": 5.11, "oxygen_bond_angstrom": 2.174, "share_of_its_oxygens_on_Si": 0.0, "share_of_its_oxygens_on_Hf": 0.91}, "Ta": {"effective_coordination_number": 4.45, "oxygen_bond_angstrom": 1.919, "share_of_its_oxygens_on_Si": 0.0, "share_of_its_oxygens_on_Hf": 0.9}}, "Si_O_Si_bridges": 45, "oxygens_on_one_Si": 6, "O_O_bonds": 0}, "structure_from_the_learned_potentials": {"cell_angstrom": [10.5, 10.5, 28.0], "elements": "O O O Si O Si O Si O O O Si Si O Si O Si O O Si O O O Si Si O O O Si Si O Si O Si O Si O Si O Si O O Si O Si O O O O Si O O O O O O O O O O Si O Si O Si O O O O O Si O O O O O Hf O Hf Hf Hf Hf O O O O Hf O O Hf O O Hf O O Hf O O Hf O O O Hf O O O O Hf O Hf Hf O O O Hf O Hf O Hf O Hf O O Hf O O O O O O O O O O Hf Hf O Hf O Hf O O Hf O O Pa O O O O O O Ta O Ta O Pa O", "tags": "00010110010111000001011011011100011010101001101101001010110000110101000111112111221121212222221222112111212122122211121211122221211211212212211211111111111111", "positions_angstrom": [[5.747, 2.725, 7.593], [1.735, 3.892, 5.624], [0.318, 4.396, 7.771], [6.308, 3.053, 9.05], [6.294, 5.914, 7.453], [5.127, 3.804, 11.641], [1.885, 4.024, 10.069], [0.259, 4.372, 6.143], [9.318, 0.576, 5.362], [8.761, 4.683, 12.425], [5.131, 6.697, 5.357], [0.205, 8.438, 11.829], [0.832, 4.952, 9.201], [0.396, 1.604, 12.61], [8.843, 1.992, 6.023], [10.344, 5.91, 5.74], [7.461, 5.685, 8.555], [9.013, 8.357, 6.002], [1.593, 8.544, 7.726], [5.871, 9.126, 11.388], [6.5, 4.325, 5.402], [5.652, 8.981, 9.76], [9.754, 9.766, 11.982], [5.953, 2.95, 6.004], [1.604, 7.895, 9.193], [4.451, 9.375, 12.064], [3.918, 0.04, 8.589], [10.136, 5.212, 10.273], [10.084, 5.386, 11.905], [4.264, 8.959, 8.937], [9.634, 3.344, 5.533], [9.035, 6.769, 6.204], [1.346, 0.962, 8.395], [2.213, 4.58, 11.579], [0.711, 4.279, 15.622], [6.416, 5.857, 5.823], [0.447, 8.349, 10.198], [2.049, 9.017, 6.244], [6.824, 1.736, 9.827], [10.226, 0.905, 8.426], [7.144, 6.326, 9.987], [4.352, 7.884, 7.696], [3.193, 3.701, 6.352], [1.596, 6.329, 8.87], [6.195, 6.442, 11.293], [0.735, 9.336, 5.386], [3.011, 8.416, 9.873], [3.585, 3.858, 12.152], [9.304, 1.963, 7.592], [6.977, 1.436, 11.404], [8.743, 6.346, 7.777], [9.842, 10.011, 7.699], [2.216, 6.161, 11.629], [4.4, 3.028, 5.439], [6.702, 7.83, 11.99], [3.531, 5.275, 6.833], [5.17, 3.717, 10.025], [0.844, 4.349, 12.544], [7.236, 1.981, 5.688], [2.794, 10.474, 6.351], [9.833, 9.723, 6.099], [7.792, 6.409, 5.249], [9.84, 0.874, 11.648], [8.44, 1.723, 12.003], [3.943, 6.858, 6.459], [9.912, 1.016, 10.016], [7.516, 4.09, 8.872], [10.064, 6.979, 12.265], [2.828, 7.73, 5.646], [3.059, 2.506, 7.474], [2.815, 0.906, 7.704], [6.769, 10.404, 11.706], [5.683, 6.066, 16.093], [9.05, 2.544, 14.597], [1.758, 6.052, 18.081], [7.685, 3.673, 17.306], [0.35, 5.626, 22.321], [3.618, 3.402, 16.232], [0.682, 2.594, 14.363], [0.363, 1.747, 18.546], [2.101, 8.291, 21.216], [7.349, 5.627, 22.321], [0.881, 8.232, 16.536], [6.808, 0.83, 14.744], [7.351, 6.88, 20.737], [9.075, 2.356, 19.189], [9.1, 8.29, 21.219], [3.223, 0.529, 17.117], [7.348, 4.156, 20.933], [5.597, 3.04, 21.223], [0.349, 9.406, 20.933], [9.098, 4.479, 22.748], [7.351, 0.375, 22.327], [7.348, 1.629, 20.745], [2.15, 8.25, 19.157], [0.35, 0.374, 22.327], [5.604, 9.728, 22.748], [2.1, 4.477, 22.75], [7.672, 3.842, 13.838], [5.535, 8.01, 19.044], [7.352, 9.408, 20.93], [9.553, 6.186, 17.488], [5.462, 4.17, 16.767], [8.421, 5.087, 15.114], [5.594, 1.672, 22.699], [8.985, 8.434, 18.975], [2.098, 6.92, 22.688], [7.11, 9.097, 18.334], [5.599, 6.922, 22.69], [3.848, 5.627, 22.319], [3.344, 7.717, 12.284], [3.846, 4.154, 20.931], [9.098, 9.726, 22.751], [9.101, 1.67, 22.699], [0.35, 7.652, 18.338], [5.516, 2.98, 19.097], [3.682, 6.985, 18.625], [2.097, 1.667, 22.701], [7.241, 1.942, 18.552], [5.597, 4.481, 22.745], [8.657, 0.746, 15.555], [4.259, 7.324, 14.003], [5.928, 2.454, 12.224], [2.097, 3.037, 21.226], [0.349, 6.879, 20.735], [3.85, 6.88, 20.735], [2.102, 9.725, 22.746], [4.644, 6.628, 11.045], [9.102, 6.92, 22.693], [0.66, 10.356, 18.077], [4.501, 9.836, 15.046], [0.349, 1.627, 20.744], [8.104, 0.417, 17.462], [10.027, 10.013, 14.982], [9.098, 3.039, 21.224], [2.138, 4.237, 17.376], [3.846, 1.628, 20.743], [5.602, 8.291, 21.216], [2.271, 1.417, 14.698], [3.852, 0.374, 22.326], [3.854, 9.407, 20.932], [5.894, 0.235, 18.898], [4.225, 1.373, 18.592], [0.35, 4.154, 20.933], [5.595, 1.889, 16.991], [1.443, 10.143, 16.038], [0.184, 3.739, 17.934], [6.167, 4.984, 12.186], [2.28, 2.635, 18.854], [5.906, 3.5, 14.838], [3.743, 7.933, 16.84], [0.147, 1.646, 16.31], [9.392, 4.592, 16.693], [4.078, 5.095, 18.041], [5.104, 7.807, 15.631], [6.65, 8.666, 16.466], [4.76, 1.291, 15.061], [1.587, 8.654, 12.633]]}, "structure_after_r2SCAN": {"cell_angstrom": [10.5, 10.5, 28.0], "elements": "O O O Si O Si O Si O O O Si Si O Si O Si O O Si O O O Si Si O O O Si Si O Si O Si O Si O Si O Si O O Si O Si O O O O Si O O O O O O O O O O Si O Si O Si O O O O O Si O O O O O Hf O Hf Hf Hf Hf O O O O Hf O O Hf O O Hf O O Hf O O Hf O O O Hf O O O O Hf O Hf Hf O O O Hf O Hf O Hf O Hf O O Hf O O O O O O O O O O Hf Hf O Hf O Hf O O Hf O O Pa O O O O O O Ta O Ta O Pa O", "tags": "00010110010111000001011011011100011010101001101101001010110000110101000111112111221121212222221222112111212122122211121211122221211211212212211211111111111111", "positions_angstrom": [[5.747, 2.725, 7.593], [1.735, 3.892, 5.624], [0.318, 4.396, 7.771], [6.296, 3.072, 9.034], [6.294, 5.914, 7.453], [5.085, 3.889, 11.539], [1.872, 4.032, 10.024], [0.259, 4.372, 6.143], [9.318, 0.576, 5.362], [8.753, 4.468, 12.347], [5.131, 6.697, 5.357], [0.099, 8.394, 11.79], [0.815, 4.964, 9.182], [0.298, 1.601, 12.567], [8.843, 1.992, 6.023], [10.344, 5.91, 5.74], [7.461, 5.685, 8.555], [9.013, 8.357, 6.002], [1.593, 8.544, 7.726], [5.829, 9.15, 11.32], [6.5, 4.325, 5.402], [5.664, 8.975, 9.696], [9.649, 9.733, 11.929], [5.953, 2.95, 6.004], [1.567, 7.886, 9.178], [4.376, 9.438, 11.894], [3.918, 0.04, 8.589], [10.101, 5.21, 10.228], [9.994, 5.324, 11.86], [4.252, 8.962, 8.917], [9.634, 3.344, 5.533], [9.035, 6.769, 6.204], [1.346, 0.962, 8.395], [2.188, 4.618, 11.516], [0.619, 4.491, 15.334], [6.416, 5.857, 5.823], [0.388, 8.311, 10.167], [2.049, 9.017, 6.244], [6.783, 1.734, 9.786], [10.226, 0.905, 8.426], [7.142, 6.366, 9.966], [4.352, 7.884, 7.696], [3.193, 3.701, 6.352], [1.581, 6.33, 8.831], [6.148, 6.478, 11.239], [0.735, 9.336, 5.386], [2.977, 8.42, 9.848], [3.564, 3.924, 12.085], [9.304, 1.963, 7.592], [6.913, 1.441, 11.359], [8.743, 6.346, 7.777], [9.842, 10.011, 7.699], [2.159, 6.194, 11.552], [4.4, 3.028, 5.439], [6.623, 7.86, 11.97], [3.531, 5.275, 6.833], [5.126, 3.77, 9.933], [0.828, 4.354, 12.473], [7.236, 1.981, 5.688], [2.794, 10.474, 6.351], [9.833, 9.723, 6.099], [7.792, 6.409, 5.249], [9.769, 0.843, 11.616], [8.376, 1.726, 11.975], [3.943, 6.858, 6.459], [9.876, 1.002, 9.999], [7.516, 4.09, 8.872], [9.955, 6.926, 12.224], [2.828, 7.73, 5.646], [3.059, 2.506, 7.474], [2.815, 0.906, 7.704], [6.734, 10.412, 11.669], [5.593, 6.388, 15.977], [9.062, 2.621, 14.775], [1.56, 6.176, 17.881], [7.471, 3.938, 17.073], [0.158, 5.854, 21.976], [3.529, 3.464, 16.108], [0.7, 2.718, 14.199], [0.205, 1.937, 18.233], [1.909, 8.519, 20.871], [7.157, 5.855, 21.976], [0.671, 8.321, 16.307], [6.79, 1.382, 14.272], [7.158, 7.107, 20.392], [8.914, 2.566, 18.86], [8.907, 8.518, 20.874], [3.185, 0.695, 16.759], [7.156, 4.383, 20.588], [5.404, 3.267, 20.878], [0.156, 9.634, 20.588], [8.906, 4.707, 22.403], [7.159, 0.603, 21.982], [7.155, 1.856, 20.4], [1.954, 8.451, 18.807], [0.157, 0.602, 21.982], [5.412, 9.956, 22.404], [1.907, 4.705, 22.406], [7.534, 3.599, 13.69], [5.35, 8.248, 18.694], [7.16, 9.636, 20.585], [9.35, 6.336, 17.145], [5.364, 4.447, 16.537], [8.189, 5.094, 14.791], [5.402, 1.899, 22.354], [8.793, 8.612, 18.674], [1.906, 7.147, 22.344], [6.941, 9.335, 18.075], [5.407, 7.15, 22.346], [3.656, 5.855, 21.974], [3.261, 7.794, 12.142], [3.654, 4.382, 20.586], [8.905, 9.954, 22.406], [8.909, 1.897, 22.354], [0.126, 7.706, 18.107], [5.33, 3.243, 18.737], [3.494, 7.216, 18.277], [1.905, 1.895, 22.357], [7.076, 2.177, 18.249], [5.405, 4.709, 22.4], [8.36, 0.769, 15.269], [4.215, 7.441, 13.828], [5.872, 2.525, 12.1], [1.905, 3.264, 20.881], [0.157, 7.106, 20.391], [3.658, 7.107, 20.391], [1.91, 9.953, 22.401], [4.6, 6.643, 10.96], [8.91, 7.148, 22.348], [0.498, 10.496, 17.818], [4.591, 10.071, 14.747], [0.157, 1.855, 20.399], [7.999, 0.641, 17.217], [9.948, 10.27, 14.824], [8.905, 3.267, 20.88], [1.949, 4.4, 17.07], [3.654, 1.856, 20.399], [5.41, 8.519, 20.872], [2.464, 1.774, 14.2], [3.659, 0.602, 21.982], [3.662, 9.635, 20.588], [5.705, 0.48, 18.606], [4.064, 1.644, 18.255], [0.157, 4.382, 20.589], [5.547, 2.061, 16.665], [1.334, 10.185, 15.93], [-0.026, 3.883, 17.589], [6.148, 5.022, 12.091], [2.093, 2.835, 18.574], [5.683, 3.775, 14.605], [3.552, 8.232, 16.512], [0.635, 1.82, 16.11], [9.194, 4.736, 16.345], [3.871, 5.335, 17.688], [5.013, 8.11, 15.394], [6.639, 8.98, 16.155], [4.528, 1.611, 14.83], [1.484, 8.642, 12.58]]}, "run_times": ["melt and quench of 2 cells with the learned potential PET-MAD, 64 runs (158 atoms): 1,996 to 6,061 s each on 4 vCPUs (AMD EPYC, Intel Xeon).", "r²SCAN relaxation, 128 runs (158 atoms): 222 to 3,724 s each on 16 vCPUs (AMD EPYC, Intel Xeon).", "HSE06 single point, 4 runs (158 atoms): 370 to 707 s each on 16 vCPUs (AMD EPYC, Intel Xeon)."]}